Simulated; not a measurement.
{"formula": "SrPb2NpO6", "space_group": "R3", "property": "refractive index and optical absorption", "method": {"name": "r²SCAN by independent particles, moved to HSE06's gap, without excitons, local fields, phonons or spin–orbit coupling", "program": "dft", "known_error": "We have no test on magnets, and in our tests on 54 other crystals with direct gaps over 1.2 eV, it missed the refractive index measured below the gap by 3% on average."}, "notes": ["In a magnet one shift for all transitions is crude, and those within an ion's own shell, which colour many such crystals, are missing. With Pb and Np, spin–orbit coupling could lower the edge by anything from almost nothing to about 1.2 eV, and no value from this spectrum is corrected for that. If p, d or f levels of Pb and Np form a band edge, spin–orbit coupling mixes them, which can brighten a weak or forbidden transition, though not one that parity forbids, and can shrink the spread between polarisations. r²SCAN misplaces the f levels of Np, so the transitions from or to them are unreliable.", "Spin–orbit coupling, which is left out, splits a partly filled f shell, and may change the gap and this spectrum markedly.", "The onsets share the error of HSE06's gap. We have no test on such magnets, and in our tests on four magnetic dioxides of actinides HSE06 missed the measured gap by 0.3 eV on average.", "Coordinates of k are in the reciprocal axes of the conventional cell.", "The remaining notes are on the crystal's structure and ground state.", "A partly filled 5f shell has several states in r²SCAN, and a calculation can end in one that is up to 0.1 eV per atom above the lowest, with another gap and another ranking of the magnetic orders.", "The ground state's moments on neptunium are the spins alone, without the orbital moments that spin–orbit coupling brings. The real moments on neptunium, and their order, may be quite different, or they may vanish.", "r²SCAN puts the filled 5f levels of neptunium too high and the empty ones too low, so the real gap may be much wider than r²SCAN's, as it was by 1.5 to 2 eV in our tests of three dioxides.", "With spin–orbit coupling a gap in r²SCAN is usually too narrow, so it needn't be nearer the real one than the gap without.", "r²SCAN can choose the wrong magnetic order, or give one to a crystal that really has none."], "caution": "The crystal's structure or ground state is in some doubt; see the notes after the results.", "structure": {"cell": {"a": 6.157, "c": 15.249}, "sites": [["Sr", "3a", 0, 0, 0], ["Pb", "3a", 0, 0, 0.2239], ["Pb", "3a", 0, 0, 0.7304], ["Np", "3a", 0, 0, 0.5102], ["O", "9b", 0.0341, 0.758, 0.596], ["O", "9b", 0.0778, 0.3471, 0.108]], "relaxed_in": "r²SCAN", "starting_structure": "a calculated one from the Alexandria database"}, "values": {"refractive_index_at_long_wavelengths": 2.21, "electronic_permittivity": 4.9, "refractive_index_at_589_nm": 2.29, "refractive_index_at_589_nm_by_polarisation": {"across c": 2.31, "along c": 2.26}, "birefringence_at_long_wavelengths": 0.049, "birefringence_at_589_nm": 0.057, "abbe_number": 20, "onset_of_direct_absorption_at_1_per_μm_eV": 3.87, "onset_above_band_gap_eV": 0.44, "onset_of_direct_absorption_at_10_per_μm_eV": 4.05, "direct_absorption_at_589_nm_per_μm": 0, "efficiency_of_an_ideal_solar_cell_0.5_μm_thick_by_direct_absorption_percent": 0.6}, "ground_state": {"method": "r²SCAN", "program": "dft", "energy_above_hull_meV_per_atom": 81, "magnetic_order": "ferromagnetic", "kind_of_order_is_decided_in_this_method": false}, "notes_on_the_results": {"notes": ["Every transition is moved up by 1.30 eV, which makes the least direct gap 3.47 eV, as in HSE06. The band gap in HSE06 is 3.43 eV, and without phonons nothing is absorbed between the two.", "The transition across r²SCAN's least direct gap, at a point near k = (0.44, 0.15, 0.33), is forbidden or nearly so: its Kane energy 2|p|²/m is under 0.01 eV. The first transition at that point whose mean Kane energy is 1 eV or more lies 2.72 eV higher.", "Direct absorption that is under 1 per μm, but can still matter in a thick piece, begins at the least direct gap of 3.47 eV.", "Some polarisation reaches 1 per μm at 3.58 eV, and at 3.91 eV all of them do, a spread of 0.33 eV. By axis, it is first reached at 3.86 eV across c and 3.58 eV along c. In between, the strongest absorption falls back to 0.02 per μm, at 3.78 eV.", "Up to 10 eV, the mean ε₂, smoothed by 0.1 eV, has peaks of 4.3 at 5.0 eV and 9.6 at 7.7 eV.", "The remaining notes are on the crystal's structure and ground state.", "The magnetic order is undecided, since the lowest states are too close to rank with confidence."]}, "run_times": {"this_property": ["HSE06 single point with band energies, 2 runs (10 atoms, 50 k-points, bands at 4 k-points, spin-polarised): 3.9 to 4.2 min each on 16 vCPUs (Intel Xeon).", "PBEsol+U single point, 2 runs (10 atoms, 16 k-points, spin-polarised): 10 to 11 s each on 4 vCPUs (Intel Xeon).", "PBEsol+U search for the lowest filling of the orbitals (10 atoms, 16 k-points, spin-polarised, light settings): 76 s on 4 vCPUs (Intel Xeon).", "r²SCAN single point with independent-particle optics, 2 runs (10 atoms, 6×6×6 k-mesh, spin-polarised): 1.8 min (1 k-point for the optics, 33 empty bands) and 32 min (52 empty bands, k·p interpolation between the k-points) on 4 vCPUs (Intel Xeon).", "Together these used 4.5 vCPU-hours."]}}